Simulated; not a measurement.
{"formula": "NaYP2Se6", "space_group": "P-1", "property": "electric field gradients and quadrupole couplings", "method": {"name": "r²SCAN+rVV10", "program": "dft", "known_error": "In our tests on 74 crystals, 83 quadrupole couplings of various elements lay typically 10% from the measured ones, and within 25% four times in five, though small ones can be far off."}, "notes": ["The gradients are for atoms at rest. Vzz is the tensor's principal value of largest size. A coupling is the size of eQVzz/h, for the isotope's tabulated quadrupole moment Q (Stone, IAEA, INDC(NDS)-0833, 2021). A site's number counts its element's sites in the structure's order.", "The remaining notes are on the crystal's structure and ground state.", "The gap in r²SCAN+rVV10 is typically 20 to 30% too narrow, by our tests."], "caution": "Some of these results are doubtful; see the notes after them.", "values": {"sites": {"Na": {"Vzz_1e21_V_per_m2": 0.74, "asymmetry": 0.62, "Vzz_axis": "at 81° to its shortest bond (to Se)", "isotope": "23Na", "quadrupole_coupling_size_MHz": 1.86, "highest_NQR_line_MHz": 0.988}, "Y": {"Vzz_1e21_V_per_m2": -3.75, "asymmetry": 0.69}, "P1": {"Vzz_1e21_V_per_m2": -0.4, "asymmetry": 0.89}, "P2": {"Vzz_1e21_V_per_m2": 0.63, "asymmetry": 0.41}, "Se1": {"Vzz_1e21_V_per_m2": 44.9, "asymmetry": 0.27}, "Se2": {"Vzz_1e21_V_per_m2": 44.5, "asymmetry": 0.23}, "Se3": {"Vzz_1e21_V_per_m2": 45.1, "asymmetry": 0.16}, "Se4": {"Vzz_1e21_V_per_m2": 43.5, "asymmetry": 0.09}, "Se5": {"Vzz_1e21_V_per_m2": 43.2, "asymmetry": 0.22}, "Se6": {"Vzz_1e21_V_per_m2": 46.6, "asymmetry": 0.18}}}, "structure": {"cell": {"a": 7.115, "b": 7.357, "c": 9.574, "alpha": 88.15, "beta": 87.6, "gamma": 88.43}, "sites": [["Na", "2i", 0.0313, 0.1036, 0.2278], ["Y", "2i", 0.477, 0.6177, 0.2483], ["P", "2i", 0.1442, 0.536, 0.5291], ["P", "2i", 0.4369, 0.8919, 0.9382], ["Se", "2i", 0.1404, 0.5283, 0.7576], ["Se", "2i", 0.1989, 0.7999, 0.4319], ["Se", "2i", 0.196, 0.7928, 0.0655], ["Se", "2i", 0.3365, 0.323, 0.4459], ["Se", "2i", 0.3423, 0.3239, 0.0572], ["Se", "2i", 0.3739, 0.0151, 0.7352]], "relaxed_in": "r²SCAN+rVV10", "starting_structure": "a guess, made by putting other elements into another crystal's structure, and relaxing or resizing it with learned potentials"}, "ground_state": {"method": "r²SCAN+rVV10", "program": "dft", "energy_above_hull_meV_per_atom": 0, "magnetic_order": "none"}, "notes_on_the_results": {"notes": ["Where the asymmetry is near 1, Vzz's sign and axis say little."]}, "run_times": {"this_property": ["r²SCAN+rVV10 single point with electric field gradients (20 atoms, 80 k-points): 37 s on 16 vCPUs (Intel Xeon)."]}}